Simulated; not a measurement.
{"property": "core-level binding energies and their shifts (XPS)", "surface": "bare Mo(110)", "species": "SiH2(NMe2)2 (bis(dimethylamino)silane), adsorbed whole. Its Si is bonded to 2 Mo of the surface; 2 of its H are each bonded to 1 Mo of the surface; 1 of its N is bonded to 1 Mo of the surface.", "structure_from": "r²SCAN+rVV10 in our DFT code relaxed it, after a search with a learned potential. It's the lowest structure found in which the adsorbate stays whole, and its reactions, which may lead lower, weren't searched for. In that functional it lies at -3.52 eV from the clean slab and the free adsorbate.", "series": ["Core levels after adsorption of the dimethylaminosilanes on bare Mo(110), changing the number of amino groups", "Core levels after adsorption of the disubstituted silanes, SiH2X2, on bare Mo(110), changing the group X", "Core levels after adsorption of SiH2(NMe2)2 on the close-packed faces of bare metals, changing the metal", "Core levels after adsorption of SiH2(NMe2)2 on the metals, nitrides and oxides that meet in selective deposition, changing the surface"], "slab": "The slab was cut from the bulk crystal, with 4 atomic layers. The lowest 2 are held at the bulk's places. Here its cell has 64 Mo, Si, 14 H, 4 C and 2 N in all, on 1.12 nm², which makes 0.89 of the added species per nm².", "definition": "A binding energy is the energy that takes one electron out of that atom's core shell, with the other electrons relaxed and the nuclei held, as in the main line of an X-ray photoelectron spectrum (XPS). It counts from the Fermi level. For a shift from a gas, the clean face's work function is added. A shift is this line less the other, so that a positive one is a higher binding energy. Its initial-state part is the change in the depth of the shell's Kohn–Sham level without a hole, and its final-state part is the rest, which is negative where the hole is better screened. Satellites, multiplets and vibrations are left out.", "method": "Plane-wave PAW DFT in VASP 6.6.1, in r²SCAN, RPBE and PBEsol, all on that one structure, with a cutoff of 450 eV, real-space projectors, Gaussian smearing of 0.15 eV, a Γ-centred 3×3 mesh, and the Coulomb kernel cut off across the vacuum. The PAW files are Mo_sv, Si_GW, H, C and N_GW. Each energy is the difference of two self-consistent total energies, with and without the hole (ΔSCF). The hole is spherical and has no spin, and the rest of the core is frozen. The runs have no spin. The electron goes to the Fermi level. Our own classical correction, for a charge and its mirror image with the calculated dipole, takes out the repulsion of the hole's periodic images. Charges are Bader's, from critic2, and count the hole's own. They're only a rough guide to a shift, since a hole makes its atom's basin swell, and the border between two atoms of one element moves easily. So a species' gain of Bader electrons overstates what the hole draws from the slab, most of all where its atom is bonded to the surface. A bond here is a distance within about 0.4 Å of the sum of two covalent radii.", "scale": "The calculation gives only differences, so each functional is made to match one measured line of each element, which no shift depends on: Si 2p3/2 at 107.1 eV in SiH4 gas (our estimate from the 107.3 eV that Ozaki et al., 2016 give for Si 2p, which we take for the doublet's centre); N 1s at 405.52 eV in NH3 gas (as given by Jana and Herbert, 2023); C 1s at 290.84 eV in CH4 gas (as given by Wang and Chong, 2025); Mo 3d5/2 at 227.9 eV from the Fermi level in molybdenum (as given by the X-Ray Data Booklet).", "known_errors": "Our lab check was on faces of metals, clean and with atoms or small molecules. r²SCAN missed 19 measured shifts of the substrate's own top atoms by 0.07 eV on average, or 20% of their mean size (RPBE by 0.06 eV and PBEsol by 0.06 eV), and by 0.1 at most, and had the right sign in 15 of the 15 of 0.2 eV or more. It missed 34 binding energies by 0.20 eV on average, or 0.05% (RPBE by 0.26 eV and PBEsol by 0.27 eV), and by 0.7 at most. In a change of those from one species or surface to another it missed by 0.29 eV, or 23% of the changes' mean size. That met our own marks. It had no case like this one, with such a species on this sort of substrate, so these values' errors may be larger. On the molecules by which we chose the PAW files, r²SCAN's shifts differed on average from those of all-electron PySCF, whose whole core relaxes, by 0.18 eV for Si (7%; 6 molecules; 0.11 eV in the final-state part alone), 0.04 eV for N (1%; 8 molecules; 0.02 eV in the final-state part alone), 0.05 eV for C (1%; 10 molecules; 0.03 eV in the final-state part alone) and 0.17 eV for Mo (3%; 4 molecules; 0.04 eV in the final-state part alone). In tests on Al, Cu or Ru, a line moved by 0.02 eV on average and 0.07 at most with the holes twice as far apart, at the same coverage (6 holes, in PBEsol); by 0.01 eV on average and 0.02 at most with a finer k-mesh (6 holes, in PBEsol); by 0.04 eV on average and 0.14 at most with a cutoff of 600 eV and exact projectors (6 holes, in r²SCAN). At the top of a tall species the holes' distance moved one by 0.11 eV. No thicker slab of a metal was tested. No shift of a surface species from a free molecule was checked against measurements, and such a one also has the error of the face's vacuum level. The lines are for this coverage, and include the field of the species in the other cells. In three PBEsol tests outside metals, a quarter of the coverage moved a line by 0.14 to 0.37 eV, or 14 to 27% of the species' change to the vacuum level. A line also depends on its structure: bonds 0.02 Å shorter moved one molecule's Hf 4f by 0.22 eV.", "substrate": {"about": "Its own lines are of a hole in a supercell of 64 atoms of the bulk crystal, at the slab's calculated lattice. The scales' crystals have lattices of their own, so even a pure metal's line can differ a little from the one that sets its scale.", "binding_energy_eV": {"Mo 3d5/2": {"r²SCAN": 227.9, "RPBE": 227.9, "PBEsol": 227.9}}, "clean_face's_work_function_eV": {"r²SCAN": 4.63, "RPBE": 4.45, "PBEsol": 4.74}, "work_function_with_the_species_in_r²SCAN_eV": 3.69}, "lines": [{"line": "Si 2p3/2", "atom": "Si1", "which_is": "Si in SiH2(NMe2)2, bonded to 2 H and 2 N, and to 2 Mo of the surface", "atoms_like_it_with_itself": 1, "bond_lengths_ang": {"H": [1.68, 1.68], "N": [1.73, 1.84], "surface Mo": [2.54, 2.54]}, "height_over_the_clean_face's_outermost_heavy_atom_ang": 2.0, "binding_energy_eV": {"r²SCAN": 100.56, "RPBE": 100.57, "PBEsol": 100.54}, "shifts": [{"from": "free SiH2(NMe2)2's Si bonded to 2 H and 2 N", "eV": {"r²SCAN": -1.15, "RPBE": -1.24, "PBEsol": -1.0}, "initial-state_part_in_r²SCAN_eV": 1.73, "final-state_part_in_r²SCAN_eV": -2.88}], "in_r²SCAN": {"bader_charge_without_and_with_the_hole_e": [2.06, 1.32], "species'_gain_of_bader_electrons_with_the_hole": 0.92, "correction_for_the_hole's_images_already_included_eV": -0.01}}, {"line": "N 1s", "atom": "N2", "which_is": "N in SiH2(NMe2)2, bonded to 2 C and Si, and to Mo of the surface", "atoms_like_it_with_itself": 1, "bond_lengths_ang": {"C": [1.47, 1.47], "Si": [1.84], "surface Mo": [2.33]}, "height_over_the_clean_face's_outermost_heavy_atom_ang": 2.4, "binding_energy_eV": {"r²SCAN": 398.87, "RPBE": 398.91, "PBEsol": 399.02}, "shifts": [{"from": "free SiH2(NMe2)2's N bonded to 2 C and Si", "eV": {"r²SCAN": -0.49, "RPBE": -0.59, "PBEsol": -0.39}, "initial-state_part_in_r²SCAN_eV": 2.1, "final-state_part_in_r²SCAN_eV": -2.59}], "in_r²SCAN": {"bader_charge_without_and_with_the_hole_e": [-1.46, -1.31], "species'_gain_of_bader_electrons_with_the_hole": 0.58, "correction_for_the_hole's_images_already_included_eV": -0.03}}, {"line": "C 1s", "atom": "C3", "which_is": "C in SiH2(NMe2)2, bonded to 3 H and N", "atoms_like_it_with_itself": 4, "bond_lengths_ang": {"H": [1.09, 1.1, 1.1], "N": [1.45]}, "height_over_the_clean_face's_outermost_heavy_atom_ang": 4.0, "binding_energy_eV": {"r²SCAN": 285.81, "RPBE": 285.81, "PBEsol": 285.73}, "shifts": [{"from": "free SiH2(NMe2)2's C bonded to 3 H and N", "eV": {"r²SCAN": -0.81, "RPBE": -0.92, "PBEsol": -0.77}, "initial-state_part_in_r²SCAN_eV": 0.95, "final-state_part_in_r²SCAN_eV": -1.76}], "in_r²SCAN": {"bader_charge_without_and_with_the_hole_e": [0.42, -0.74], "species'_gain_of_bader_electrons_with_the_hole": 0.52, "range_of_the_like_atoms'_initial-state_shifts_from_this_one_eV": [0.0, 0.26], "correction_for_the_hole's_images_already_included_eV": -0.11}}, {"line": "N 1s", "atom": "N4", "which_is": "N in SiH2(NMe2)2, bonded to 2 C and Si", "atoms_like_it_with_itself": 1, "bond_lengths_ang": {"C": [1.45, 1.45], "Si": [1.73]}, "height_over_the_clean_face's_outermost_heavy_atom_ang": 3.3, "binding_energy_eV": {"r²SCAN": 398.4, "RPBE": 398.43, "PBEsol": 398.52}, "shifts": [{"from": "free SiH2(NMe2)2's N bonded to 2 C and Si", "eV": {"r²SCAN": -0.95, "RPBE": -1.07, "PBEsol": -0.89}, "initial-state_part_in_r²SCAN_eV": 1.28, "final-state_part_in_r²SCAN_eV": -2.23}], "in_r²SCAN": {"bader_charge_without_and_with_the_hole_e": [-1.56, -1.33], "species'_gain_of_bader_electrons_with_the_hole": 0.58, "correction_for_the_hole's_images_already_included_eV": -0.08}}, {"line": "Mo 3d5/2", "atom": "Mo5", "which_is": "surface Mo bonded to H and 10 Mo, and to Si of the species", "atoms_like_it_with_itself": 2, "bond_lengths_ang": {"H": [1.82], "Mo": "2.69 to 3.16", "species Si": [2.54]}, "height_over_the_clean_face's_outermost_heavy_atom_ang": 0.0, "binding_energy_eV": {"r²SCAN": 227.62, "RPBE": 227.62, "PBEsol": 227.61}, "shifts": [{"from": "the substrate's own line", "eV": {"r²SCAN": -0.28, "RPBE": -0.27, "PBEsol": -0.28}, "initial-state_part_in_r²SCAN_eV": -0.23, "final-state_part_in_r²SCAN_eV": -0.05}], "in_r²SCAN": {"bader_charge_without_and_with_the_hole_e": [0.12, -0.36], "correction_for_the_hole's_images_already_included_eV": 0.0}}, {"line": "Mo 3d5/2", "atom": "Mo6", "which_is": "surface Mo bonded to 10 Mo, and to N of the species", "atoms_like_it_with_itself": 1, "bond_lengths_ang": {"Mo": "2.67 to 3.24", "species N": [2.33]}, "height_over_the_clean_face's_outermost_heavy_atom_ang": 0.1, "binding_energy_eV": {"r²SCAN": 227.85, "RPBE": 227.82, "PBEsol": 227.83}, "shifts": [{"from": "the substrate's own line", "eV": {"r²SCAN": -0.05, "RPBE": -0.07, "PBEsol": -0.07}, "initial-state_part_in_r²SCAN_eV": 0.1, "final-state_part_in_r²SCAN_eV": -0.15}], "in_r²SCAN": {"bader_charge_without_and_with_the_hole_e": [0.27, -0.19], "correction_for_the_hole's_images_already_included_eV": 0.0}}], "agreement_of_the_functionals": {"shifts_whose_sign_they_agree_on": 5, "shifts_whose_sign_they_disagree_on": 0, "other_shifts_within_0.1_eV_of_zero_in_one_or_more": 1, "their_mean_span": "0.13 eV, or 22% of the shifts' mean size"}, "clean_face's_top_atoms'_binding_energies_in_r²SCAN_eV": ["Mo bonded to 10 Mo, 0.0 Å deep: 227.71", "Mo bonded to 14 Mo, 2.1 Å deep: 228.03"], "structure": {"about": "In Å, with z along the outward normal. The atoms with lines are numbered, and the rest of the species and the slab's nearest atoms follow.", "cell_ang": [[10.891, 0.0, 0.0], [-3.63, 10.268, 0.0], [0.0, 0.0, 22.0]], "atoms": ["Si1 0.00 0.00 0.00", "N2 1.46 -1.03 0.43", "C3 -2.00 -0.06 1.97", "N4 -0.88 0.62 1.35", "Mo5 -1.06 -1.19 -1.97", "Mo6 1.76 -1.25 -1.87", "H -0.96 -1.37 -0.17", "H 0.97 1.36 -0.17", "C 1.18 -2.29 1.15", "C 2.55 -0.36 1.15", "H 0.93 -2.08 2.20", "H 0.34 -2.82 0.70", "H 2.06 -2.94 1.12", "H 2.78 0.61 0.70", "H 2.27 -0.20 2.20", "H 3.45 -0.97 1.12", "C -0.61 1.91 1.97", "H -2.90 0.57 1.94", "H -2.23 -0.99 1.45", "H -1.79 -0.29 3.02", "H 0.19 2.43 1.45", "H -0.33 1.78 3.02", "H -1.50 2.54 1.94", "Mo 0.77 1.39 -1.97", "Mo 2.60 -3.78 -1.99", "Mo 4.43 -1.20 -1.99", "Mo -0.12 0.08 -4.15", "Mo -1.96 -2.49 -4.15", "Mo -3.78 -1.18 -1.99", "Mo 0.77 -2.47 -4.12", "Mo 2.59 0.09 -4.12", "Mo -1.98 1.40 -1.97", "Mo -0.12 -3.78 -2.01", "Mo 3.52 1.37 -2.01", "Mo -2.85 0.09 -4.12", "Mo 3.49 -2.47 -4.13", "Mo -2.86 -3.76 -2.01", "Mo 3.48 -6.31 -1.99", "Mo 6.22 -6.32 -2.01"]}, "run_times": ["the ground state of a slab in VASP, in PBEsol and then RPBE and then r²SCAN (85 atoms): 3,338 s on 16 vCPUs (Intel Xeon).", "a core hole of a slab in VASP, in PBEsol and then RPBE and then r²SCAN, 6 runs (85 atoms): 2,441 to 4,751 s each on 16 vCPUs (AMD EPYC)."]}